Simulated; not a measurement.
{"step": "CH2CH(C)O* + O* → CHCH(C)O* + OH*", "face": "Mo(111)", "about": "Part of a network of reactions for the thermal atomic layer deposition of Mo on itself. The slab was cut from the crystal at rev-vdW-DF2's lattice (a = 3.149 Å), and is 9.7 Å thick, with its lowest 50% of atoms held. In rev-vdW-DF2 its surface energy is 8% above that of the lowest face that was tried, (110). In rev-vdW-DF2's tests of this slab with Cl, CO and an adatom, a finer k-mesh than the energies' moved an energy of adsorption by up to 0.03 eV (1.5%), a wider cell (where the site was the same) by 0.010 eV (0.6%), and more held layers by 0.06 eV (3.7%), where the percentages are of those energies' mean size.", "method": "Plane-wave PAW DFT in our DFT code. rev-vdW-DF2 made the structures and vibrations, from starts that learned potentials proposed, and r²SCAN+rVV10, optB88-vdW and RPBE are single points on those structures. optB88-vdW is close kin to rev-vdW-DF2, so their agreement shows little, and RPBE has no dispersion, so it binds large fragments too weakly. A star marks what is adsorbed. Each fragment is alone in its cell on a clean face, where a film that grows is crowded and rough. Energies are electronic, with no zero-point energy unless they say so. The slab is Mo84, with its lowest 42 atoms held, in a cell of 1.20 nm² by 25 Å, with a dipole correction. Its k-mesh is 2×2 shifted for structures and 3×3 shifted for energies, which are extrapolated from a Gaussian smearing of 0.2 eV. Each energy had a search for lower electronic states. rev-vdW-DF2's also tested for a magnet, and the other methods have spin only where it found one. Wavenumbers are with the slab held still, so by the reduced mass the stretch of a bond to one of its atoms is too low, by up to about half where that atom is much the lighter. Reactants and products are each at their lowest found, and apart, from runs that aren't among those timed here. Atoms count as bonded within 1.22 times the sum of their covalent radii plus 0.1 Å, and hollows of different stacking aren't told apart.", "search": "The learned potential PET-MAD began 18 scans and 40 guesses with the bonds half made, and refined the lowest, which it also tried at 24 other places. Another learned potential climbed from 32 copies of the lowest tops. DFT tried 4 of the lowest paths, and a lower one may exist. Moves between sites and conformers are taken to be faster than the step. One calculator jumped between all these structures, which is the likely cause of any warning on its trajectory's energy.", "known_errors": ["Against 15 barriers of small molecules on Ru, Rh, Ir and NiAl, derived from measurements (three are those of functionals that match molecular beams, one of them RPBE), the mean absolute error was 0.41 eV (46% of the mean size) in rev-vdW-DF2, 0.50 (55%) in r²SCAN+rVV10, 0.35 (39%) in optB88-vdW and 0.16 (18%) in RPBE. On average rev-vdW-DF2 put the 7 from the gas 0.56 eV (77%) too low, the 5 splittings on the surface 0.29 eV (31%) too low and the 3 recombinations 0.28 eV (22%) too high. In rev-vdW-DF2, 29 differences between them of over 0.2 eV (0.87 on average) were 58% off, and 86% had the right sign. So rev-vdW-DF2 missed our pass mark (0.2 eV and 25%, with differences under 50% off and 85% right in sign). RPBE met it. Trends between faces are barely tested. No measured case had a halogen, a precursor or a large ligand, or was on Mo or a silicide.", "A random 162 steps were searched again on PET-MAD alone, about three times as hard and from another seed. In rev-vdW-DF2 its top was over 0.1 eV lower (about 14% of a typical barrier) in 24, and that much higher in 11. Only 10 of the lower ones were converged saddles that lead to the products, and those were at most 0.5 eV lower.", "As a test of the program alone, VASP made r²SCAN+rVV10 single points on the same structures for 1099 steps of smaller fragments without spin. Its barriers differed from our DFT code's by a mean 0.004 eV (0.6% of their mean size), and by at most 0.03."], "outcome": "The top is a saddle that was converged on DFT's forces, with a negative curvature along its mode. DFT relaxations from its two sides gave the structures before and after it. Those could stop at 0.05 eV/Å, so either may be a shelf and no true minimum.", "top_above_the_reactants_eV": {"rev-vdW-DF2": 1.55, "r²SCAN+rVV10": 1.67, "optB88-vdW": 1.58, "RPBE": 1.39, "range": "0.28 eV, 18% of their mean size (0.12 eV without RPBE)"}, "reaction_energy_eV": {"rev-vdW-DF2": 0.22, "r²SCAN+rVV10": 0.24, "optB88-vdW": 0.22, "RPBE": -0.01, "range": "0.25 eV, 145% of their mean size (0.02 eV without RPBE)", "signs": "too near zero to tell"}, "rates": {"about": "By transition-state theory, at kT/h over the highest in free energy of the top and the two sides, with no tunnelling, diffusion or count of equivalent paths. Where two fragments meet, a constant is per site, and is to be multiplied by both coverages. The adsorbate's atoms vibrate harmonically on a rigid slab, with imaginary modes and those under 50 cm⁻¹ raised to that, which understates the entropy of what is loosely bound.", "°C": [200, 300, 400], "forward": {"rev-vdW-DF2_zero_point_change_to_the_top_eV": -0.13, "rev-vdW-DF2_prefactor_over_the_top_at_300_°C_per_s": "7.0e+12", "log10_rate_constant_per_s": {"rev-vdW-DF2": [-2.4, 0.3, 2.2], "r²SCAN+rVV10": [-3.6, -0.7, 1.4], "optB88-vdW": [-2.7, 0.0, 2.0], "RPBE": [-0.7, 1.7, 3.4], "range": [2.9, 2.4, 2.0], "range_without_RPBE": [1.2, 1.0, 0.8]}}, "backward": {"rev-vdW-DF2_zero_point_change_to_the_top_eV": -0.14, "rev-vdW-DF2_prefactor_over_the_top_at_300_°C_per_s": "4.6e+12", "log10_rate_constant_per_s": {"rev-vdW-DF2": [-0.2, 2.1, 3.7], "r²SCAN+rVV10": [-1.2, 1.2, 3.0], "optB88-vdW": [-0.4, 1.9, 3.5], "RPBE": [-0.8, 1.6, 3.2], "range": [1.0, 0.9, 0.7], "range_without_RPBE": [1.0, 0.9, 0.7]}}}, "in_rev-vdW-DF2": {"apart": {"CH2CH(C)O*": "C to 4 Mo; C to 2 Mo; O to 2 Mo", "O*": "O to 4 Mo", "CHCH(C)O*": "C to 4 Mo; C to 1 Mo; C to 3 Mo; O to 2 Mo", "OH*": "O to 2 Mo"}, "along_the_path": {"before": {"eV_against_the_top_on_the_structures_mesh": -1.13, "parting_C4–H5_Å": 1.1, "forming_H5–O8_Å": 2.35, "bonded": "C to 4 Mo; C to 1 Mo (×2); O to 2 Mo (×2)"}, "top": {"eV_against_the_top_on_the_structures_mesh": 0.0, "parting_C4–H5_Å": 1.46, "forming_H5–O8_Å": 1.2, "bonded": "C to 4 Mo; C to 2 Mo; H to 1 Mo; O to 2 Mo (×2)"}, "after": {"eV_against_the_top_on_the_structures_mesh": -0.75, "parting_C4–H5_Å": 2.65, "forming_H5–O8_Å": 0.98, "bonded": "C to 4 Mo; C to 1 Mo; C to 3 Mo; O to 2 Mo (×2)"}}, "at_the_top": {"bonds_to_the_slab_Å": {"C1–Mo(s)": [2.1, 2.16, 2.2, 2.23], "C4–Mo(s)": [2.17, 2.37], "H5–Mo(s)": [2.07], "O7–Mo(s)": [2.14, 2.16], "O8–Mo(s)": [1.97, 2.11]}, "own_bonds_Å": {"C1–C2": 1.51, "C2–H3": 1.11, "C2–C4": 1.51, "C4–H6": 1.12, "C2–O7": 1.53, "H5–O8": 1.2}, "bader_charge_e": -2.9, "bader_charges_e": {"C1": -0.97, "C2": 0.38, "H3": 0.03, "C4": -0.67, "H5": 0.43, "H6": 0.02, "O7": -1.02, "O8": -1.09}, "work_function_eV": {"clean": 4.27, "with_it": 4.3}, "d_band_centre_of_the_bonded_atoms_when_clean_eV": -0.16, "largest_move_of_a_slab_atom_Å": 0.27, "wavenumbers_cm-1": "1397i 140 223 267 305 353 371 387 420 484 533 562 591 610 697 928 993 1053 1139 1195 1233 1380 2817 2893", "structure_Å": "C1 0.00 0.00 0.42; C2 -0.47 -0.93 1.51; H3 -0.15 -0.62 2.52; C4 -1.96 -1.15 1.39; H5 -3.05 -0.19 1.60; H6 -2.40 -1.57 2.33; O7 0.35 -2.20 1.27; O8 -4.16 0.19 1.33; Mo(s) -0.61 -0.77 -1.55; Mo(s) 1.20 1.29 -0.71; Mo(s) -1.35 1.65 0.05; Mo(s) 1.84 -1.22 0.08; Mo(s) -3.18 -0.33 -0.47; Mo(s) -2.31 -2.81 0.05; Mo(s) 0.25 -3.24 -0.62; Mo(s) -5.70 0.28 0.10"}}, "run_times": ["a search for a fragment's poses with the learned potential PET-MAD (91 atoms): 576 s on 16 vCPUs (AMD EPYC).", "a search for a step's saddles with the learned potential PET-MAD (92 atoms): 1,011 s on 16 vCPUs (AMD EPYC).", "rev-vdW-DF2 search for a saddle and its ends in our DFT code, with the learned potential PET-MAD choosing the steps, 2 runs (92 atoms): 695 to 1,256 s each on 16 vCPUs (AMD EPYC).", "rev-vdW-DF2 relaxation of a slab in our DFT code (84 atoms): 71 s on 16 vCPUs (Intel Xeon).", "rev-vdW-DF2 single point on a slab in our DFT code, with a search for lower electronic states, 3 runs (84 to 92 atoms): 55 to 929 s each on 16 vCPUs (AMD EPYC, Intel Xeon).", "r²SCAN+rVV10 single point on a slab in our DFT code, with a search for lower electronic states, 2 runs (84 to 92 atoms): 183 to 762 s each on 16 vCPUs (AMD EPYC, Intel Xeon).", "optB88-vdW single point on a slab in our DFT code, with a search for lower electronic states, 2 runs (84 to 92 atoms): 81 to 298 s each on 16 vCPUs (Intel Xeon).", "RPBE single point on a slab in our DFT code, with a search for lower electronic states, 2 runs (84 to 92 atoms): 168 to 229 s each on 16 vCPUs (Intel Xeon).", "searches for saddles and their ends with a learned potential, and not DFT (92 atoms): 23 s on one shared H100.", "rev-vdW-DF2 force constants of an adsorbate by finite differences in our DFT code, 2 runs (92 atoms): 640 to 970 s each on 16 vCPUs (Intel Xeon)."]}